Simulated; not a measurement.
{"formula": "Sc9Al3N2", "space_group": "P-3m1", "property": "Raman spectrum", "method": {"name": "harmonic modes at Γ, from force constants by displacements in r²SCAN", "program": "The DFT code, with our own scripts for the modes and their symmetries", "known_error": "In our tests on 8 metals, half of 23 measured Raman lines were met within 2.1%, but three were 13 to 15% off."}, "notes": ["Only a few kinds of bond are examined in naming a mode's motion, so it may also stretch others.", "The lines' areas aren't calculated.", "Scattering by magnons is left out.", "The k-points can move a metal's low modes far: in our tests a denser mesh raised one by half in one metal, and made a large imaginary one real in another."], "caution": "Some of these results are doubtful; see the notes after them.", "structure": {"cell": {"a": 6.252, "c": 7.669}, "sites": [["Sc", "3e", 0.5, 0, 0], ["Sc", "6i", 0.1693, 0.8307, 0.3297], ["Al", "1a", 0, 0, 0], ["Al", "2d", "1/3", "2/3", 0.6642], ["N", "2d", "1/3", "2/3", 0.1638]], "relaxed_in": "r²SCAN", "starting_structure": "a calculated one from the Alexandria database"}, "values": {"lines_allowed_by_symmetry": 9, "strongest_line_cm-1": null, "strongest_line_percent_of_area": null, "strongest_line_efficiency_1e-9_per_cm_per_sr": null, "total_efficiency_1e-9_per_cm_per_sr": null, "lines": [{"frequency_cm-1": 117, "symmetry": "Eg", "kinetic_energy_and_motion": "Sc 98%"}, {"frequency_cm-1": 176, "symmetry": "Eg", "kinetic_energy_and_motion": "Sc 88%"}, {"frequency_cm-1": 206, "symmetry": "A1g", "kinetic_energy_and_motion": "Sc 94%"}, {"frequency_cm-1": 211, "symmetry": "Eg", "kinetic_energy_and_motion": "Sc 83%, Al 15%"}, {"frequency_cm-1": 233, "symmetry": "Eg", "kinetic_energy_and_motion": "Al 73%, Sc 26%"}, {"frequency_cm-1": 237, "symmetry": "A1g", "kinetic_energy_and_motion": "Al 94%"}, {"frequency_cm-1": 289, "symmetry": "A1g", "kinetic_energy_and_motion": "Sc 96%"}, {"frequency_cm-1": 466, "symmetry": "Eg", "kinetic_energy_and_motion": "N 95%; stretches Sc–N"}, {"frequency_cm-1": 469, "symmetry": "A1g", "kinetic_energy_and_motion": "N 95%; stretches Sc–N"}], "optical_modes_by_where_symmetry_allows_them": {"Raman": "4A1g + 5Eg", "infrared": "6A2u + 8Eu", "neither Raman nor infrared": "2A1u + A2g"}}, "ground_state": {"method": "r²SCAN", "program": "dft", "energy_above_hull_meV_per_atom": 35, "magnetic_order": "ferromagnetic", "kind_of_order_is_decided_in_this_method": false}, "notes_on_the_results": {"notes": ["In r²SCAN the crystal has no gap, so any laser would be in resonance.", "A separate calculation of its harmonic spectrum, by frozen waves, found no imaginary mode at its own wavevectors.", "The remaining notes are on the crystal's structure and ground state.", "The magnetic order is undecided, since the lowest states are too close to rank with confidence. DFT often gives a metal weak moments that the real one lacks, so this one's may not be real."]}, "run_times": {"this_property": ["r²SCAN finite-difference Γ-point phonons with their ground state (14 atoms, 448 k-points, spin-polarised): 9.9 min on 16 vCPUs (AMD EPYC)."]}}